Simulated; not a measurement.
{"formula": "CeNpAsO", "space_group": "P2_1", "property": "magnetic ground state among collinear orders", "method": {"name": "r²SCAN+rVV10", "program": "dft", "known_error": "On compounds of Ce, Yb and the actinides in our tests, it told rightly whether a magnet has a net moment or is an antiferromagnet in 29 of 41, and gave moments to 30 of 43 that have no magnetic order."}, "notes": ["The moments are spins alone, and a site's is that within a sphere whose radius is about 0.4 of its atom's shortest bond.", "The values with spin–orbit coupling rest on a further run, with no atom moved and the spins started along c. All the others leave it out. A small change in Ce's spin doesn't show that the coupling matters little.", "The polarisation is averaged over about 0.1 eV.", "The crystal's relaxation began in space group Pmc2_1 with 8 atoms in the primitive cell, and didn't keep that symmetry.", "r²SCAN leaves the 4f electron of trivalent Ce at the Fermi level, which can make an insulator a metal. A partly filled 4f shell has several states in r²SCAN, and a calculation can end in one that is up to 0.1 eV per atom above the lowest.", "A partly filled 5f shell has several states in r²SCAN, and a calculation can end in one that is up to 0.1 eV per atom above the lowest, with another gap and another ranking of the magnetic orders. In our tests, r²SCAN's volumes for metals with moments on uranium, plutonium or americium ran from 6% too small to 15% too large. An order of the 5f electrons can distort a crystal far more here than it really does: in our tests it strained a cubic one by 3.5%.", "The moments on neptunium are the spins alone, without the orbital moment, which opposes the spin and is usually as large or larger. The real moments on neptunium, and their order, may be quite different, and in many such metals they vanish.", "r²SCAN+rVV10 can give a metal moments that are too large, or that the real one lacks, and can choose the wrong order.", "The moment on Ce is the spin alone, without the orbital moment, which opposes the spin and is usually larger."], "caution": "Some of these results are doubtful; see the notes after them.", "structure": {"cell": {"a": 4.064, "b": 6.104, "c": 7.974, "beta": 104.26}, "sites": [["Ce", "2a", 0.1725, 0, 0.3385], ["Np", "2a", 0.435, 0.934, 0.8873], ["As", "2a", 0.1887, 0.5001, 0.3703], ["O", "2a", 0.4174, 0.575, 0.8364]], "relaxed_in": "r²SCAN+rVV10", "starting_structure": "a calculated one from the Open Quantum Materials Database"}, "values": {"magnetic_order": "ferromagnetic", "kind_of_order_is_decided_in_this_method": false, "net_moment_μB_per_formula_unit": 5.89, "magnetisation_T": 0.72, "site_moments_μB": {"Ce": 1.03, "Np": 3.24}, "spin_polarisation_at_fermi_level_percent": 46, "with_spin_orbit": {"sizes_of_spin_moments_μB": {"Ce": 1.01, "Np": 3.07}, "net_spin_moment_μB_per_formula_unit": 5.67}, "without_it_on_the_same_k_points": {"sizes_of_spin_moments_μB": {"Ce": 1.03, "Np": 3.24}, "net_spin_moment_μB_per_formula_unit": 5.91}, "list_of_orders": [{"order": "parallel spins", "energy_meV_per_magnetic_atom": 0}, {"order": "spins opposed in all of the Np–Np pairs at 3.52 Å, none at 4.06 Å and none of the Ce–Np pairs at 4.26 Å", "energy_meV_per_magnetic_atom": 7.4}, {"order": "spins opposed in none of the Np–Np pairs at 3.52 Å, all at 4.06 Å and all of the Ce–Np pairs at 4.26 Å", "energy_meV_per_magnetic_atom": 7.6}, {"order": "Ce opposed to Np (spins opposed in none of the Np–Np pairs at 3.52 Å, none at 4.06 Å and all of the Ce–Np pairs at 4.26 Å) (0.8 μB on Ce)", "energy_meV_per_magnetic_atom": 63}]}, "ground_state": {"method": "r²SCAN+rVV10", "program": "dft", "energy_above_hull_meV_per_atom": 163}, "notes_on_the_results": {"notes": ["By their coarse meshes of k-points, the list's energies can be several meV off.", "The magnetic order is undecided, since the lowest states are too close to rank with confidence. One of them has opposed spins and no net moment, and the values are for another.", "This is the lowest state found from 42 collinear starts. The list's distances and energies, per Ce or Np atom, are from rougher runs with fewer k-points, on one structure close to the final one. With the full k-points, the best other state (spins opposed in none of the Np–Np pairs at 3.52 Å, all at 4.06 Å and all of Ce–Np at 4.26 Å) lies 7.3 meV per Ce or Np atom higher. Relaxing the crystal in its magnetic order failed or led to another order, so its structure is not its own minimum. The list leaves out further states, from +10.8 up.", "The states in the list of orders may have different fillings of the f orbitals, and much of their differences in energy may not be a coupling of the spins.", "Parallel spins gain 374 meV per Ce or Np atom by a distortion that changes the crystal's symmetry, to which an opposed order led, and the comparison allows for that. Much of that gain may come from another filling of the f orbitals, and not from the atoms' moves.", "It isn't a half-metal: the minority spin has a gap of 1.34 eV, but the Fermi level lies 0.13 eV above it. DFT can miss strong correlation in the 5f bands of neptunium, so the real states at the Fermi level may be quite different."]}}